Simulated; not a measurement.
{"formula": "KAgReCl6", "space_group": "P-31c", "property": "relaxed structure and formation energy", "method": {"name": "r²SCAN+rVV10", "program": "dft"}, "notes": ["A learned potential took the relaxation's first steps, and DFT finished it. No distortion of lower symmetry was looked for, except any that an order of spins or orbitals brings, so the crystal may be unstable against one.", "The values with spin–orbit coupling rest on a further run, with no atom moved and the spins started along c. All the others leave it out.", "The hull is built from a list of measured and predicted phases of these elements, in the same method. Most of those were relaxed by a learned potential and then loosely by DFT, which in a few left the potential's cell as it was.", "In our tests the cohesive energies of 22 transition metals missed by 0.4 eV per atom on average, and a compound carries its elements' errors in proportion.", "The formation energy is relative to bcc K, fcc Ag, hcp Re and Cl₂ molecules.", "Our list of phases has no other structure of this formula, so none was compared.", "Its gap is called direct or indirect in the zone of the magnetic cell, which is twice as large as the crystal's primitive cell and folds its bands.", "Without a U, the gap in r²SCAN+rVV10 of a compound with moments on an open d shell can be several times too narrow.", "With spin–orbit coupling a gap in r²SCAN+rVV10 is usually too narrow, so it needn't be nearer the real one than the gap without.", "The magnetic orders were compared without spin–orbit coupling, which is strong on Re, and can change which is lowest.", "r²SCAN+rVV10 can choose the wrong magnetic order, or give one to a crystal that really has none."], "caution": "Some of these results are doubtful; see the notes after them.", "structure": {"cell": {"a": 6.776, "c": 12.465}, "sites": [["K", "2b", 0, 0, 0], ["Ag", "2c", "1/3", "2/3", 0.25], ["Re", "2d", "2/3", "1/3", 0.25], ["Cl", "12i", 0.0418, 0.3905, 0.64]], "relaxed_in": "r²SCAN+rVV10", "before_relaxation": {"source": "a calculated one from the Alexandria database", "space_group": "P-31c", "cell": {"a": 6.906, "c": 13.066}, "sites": [["K", "2b", 0, 0, 0], ["Ag", "2c", "1/3", "2/3", 0.25], ["Re", "2d", "2/3", "1/3", 0.25], ["Cl", "12i", 0.0449, 0.3935, 0.6449]]}}, "values": {"formation_energy_eV_per_atom": -1.183, "energy_above_hull_meV_per_atom": 48, "cohesive_energy_eV_per_atom": 3.4, "band_gap_eV": 1.76, "gap_is_direct": false, "least_direct_gap_eV": 1.81, "density_g_per_cm3": 3.66, "volume_Å3_per_atom": 27.53, "magnetic_order": "antiferromagnetic", "kind_of_order_is_decided_in_this_method": true, "net_moment_μB_per_formula_unit": 0.0, "formation_energy_with_spin_orbit_eV_per_atom": -1.174, "band_gap_with_spin_orbit_eV": 1.59, "dimensions_of_bonding": 3, "is_polar": false, "nearest_neighbours_Å": {"Re–Cl": 2.36, "Ag–Cl": 2.74, "K–Cl": 3.06}, "neighbours": {"K": "6 Cl at 3.06 Å [KCl₆ octahedron]", "Ag": "6 Cl at 2.74 Å [AgCl₆ octahedron, angles 73 to 97°]", "Re": "6 Cl at 2.36 Å [ReCl₆ octahedron, angles 87 to 93°]", "Cl": "1 Re at 2.36 Å, 1 Ag at 2.74 Å and 1 K at 3.06 Å"}, "shortest_distances_of_other_pairs_Å": {"Ag–Re": 3.91}, "lowest_mixture_of_other_formulas": [{"formula": "Ag2ReCl6", "space_group": "R-3", "share_of_atoms": 0.5, "formation_energy_eV_per_atom": -0.827, "structure_is_from": "the Materials Project"}, {"formula": "K2ReCl6", "space_group": "Fm-3m", "share_of_atoms": 0.5, "formation_energy_eV_per_atom": -1.634, "structure_is_from": "the Materials Project"}], "energy_above_that_mixture_meV_per_atom": 48}, "notes_on_the_results": {"notes": ["Through its 6 Cl, Ag shares edges with 3 Re. Through its 6 Cl, Re shares edges with 3 Ag. That count leaves out K.", "Its band edges weren't searched for again with spin–orbit coupling, so its gap with that may be too wide."], "on_the_method": {"known_error": "On compounds with a large volume per atom in our tests, it missed measured formation enthalpies by 0.06 eV per atom and volumes by 1.7% on average. Its competing phases and elements may have used any of our builds. Put on one zero, their energies agreed within 0.13 meV per atom in nine of ten, but about one magnetic run in fifty ended in another state."}}, "run_times": {"relaxation_and_ground_state": ["The learned potential PET-MAD, first guess at the structure, which DFT may not use (18 atoms): 14 s on 4 vCPUs (AMD EPYC).", "r²SCAN+rVV10 single point, 5 runs (18 atoms): from 13 s (18 k-points, light settings) to 28 s (18 k-points, spin-polarised, light settings) on 4 vCPUs (Intel Xeon), summing to 2.0 min.", "r²SCAN+rVV10 single point, 7 runs (spin-polarised): from 11 s (36 atoms, 9 k-points, light settings) to 1.7 min (36 atoms, 54 k-points) on 16 vCPUs, summing to 4.4 min.", "r²SCAN+rVV10 relaxation (18 atoms, 32 k-points, spin-polarised, 6 steps): 20 s on 16 vCPUs (Intel Xeon).", "r²SCAN+rVV10 single point with band energies, 3 runs (36 atoms, spin-polarised): from 40 s (12 k-points, bands at 9 k-points) to 5.8 min (54 k-points, bands at 57 k-points) on 16 vCPUs (Intel Xeon), summing to 9.1 min.", "r²SCAN+rVV10+SOC single point with band energies (36 atoms, 12 k-points, bands at 9 k-points): 1.9 min on 16 vCPUs (Intel Xeon).", "Together these used 4.3 vCPU-hours."]}}